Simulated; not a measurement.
{"formula": "Li2MgPuSe4", "space_group": "P2/m", "property": "band gap", "method": {"name": "HSE06, without phonons or spin–orbit coupling", "program": "dft", "known_error": "We have no test on such magnets, and in our tests on four magnetic dioxides of actinides HSE06 missed the measured gap by 0.3 eV on average."}, "notes": ["Whether the gap is direct is judged in the zone of the magnetic cell, which is twice as large as the crystal's primitive cell and folds its bands.", "Spin–orbit coupling, which is left out, splits a partly filled f shell, and may change this gap markedly.", "The remaining notes are on the crystal's structure and ground state.", "A partly filled 5f shell has several states in r²SCAN, and a calculation can end in one that is up to 0.1 eV per atom above the lowest, with another gap and another ranking of the magnetic orders.", "r²SCAN puts the filled 5f levels of plutonium too high and the empty ones too low, so the real gap may be much wider than r²SCAN's.", "r²SCAN can choose the wrong magnetic order, or give one to a crystal that really has none."], "caution": "The crystal's structure or ground state is in some doubt; see the notes after the results.", "structure": {"cell": {"a": 6.788, "b": 4.038, "c": 6.818, "beta": 109.07}, "sites": [["Li", "1a", 0, 0, 0], ["Li", "1e", 0.5, 0.5, 0], ["Mg", "1f", 0, 0.5, 0.5], ["Pu", "1g", 0.5, 0, 0.5], ["Se", "2m", 0.2419, 0, 0.7426], ["Se", "2n", 0.2472, 0.5, 0.2488]], "relaxed_in": "r²SCAN", "starting_structure": "a calculated one from the Alexandria database"}, "values": {"band_gap_eV": 1.17, "gap_type": "indirect", "least_direct_gap_eV": 1.35, "band_gap_with_spin_orbit_eV": null}, "ground_state": {"method": "r²SCAN", "program": "dft", "energy_above_hull_meV_per_atom": 24, "band_gap_eV": 0.7, "band_gap_with_spin_orbit_eV": 0.68, "magnetic_order": "antiferromagnetic"}, "notes_on_the_results": {"notes": ["HSE06 with spin–orbit coupling isn't set up here for magnets. The change that the coupling makes in r²SCAN would leave a gap of 1.15 eV, but what it does to this partly filled shell there needn't hold in HSE06.", "The remaining notes are on the crystal's structure and ground state.", "The ground state's moments on plutonium are the spins alone, without the orbital moments that spin–orbit coupling brings. The real moments on plutonium, and their order, may be quite different, or they may vanish."]}, "run_times": {"this_property": ["HSE06 single point with band energies, 2 runs (16 atoms, 3×3×3 k-mesh, bands at 11 k-points, spin-polarised): 14 to 21 min each on 16 vCPUs (Intel Xeon).", "PBEsol+U single point, 2 runs (16 atoms, 8 k-points, spin-polarised): 27 to 48 s each on 4 vCPUs (Intel Xeon).", "PBEsol+U search for the lowest filling of the orbitals (16 atoms, 8 k-points, spin-polarised, light settings): 2.0 min on 4 vCPUs (Intel Xeon).", "Together these used 9.6 vCPU-hours."]}}